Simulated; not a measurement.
{"formula": "CsInTe2", "space_group": "C2/c", "property": "the gap and the moments in a hybrid functional", "method": {"name": "a hybrid functional, starting from the crystal as relaxed in r²SCAN+rVV10", "program": "dft", "settings": {"hybrid": "r2SCAN0"}, "run_in": "r²SCAN0", "as_run": ["The DFT code calculated the crystal as relaxed in r²SCAN+rVV10, with no atom moved, in r²SCAN0, which has 25% exact exchange at every range, with the rest of exchange and correlation from r²SCAN."], "in_general": "Bands and any moments are made self-consistent in the hybrid from the ground state's magnetic order, with atoms held and without spin–orbit coupling. The less a crystal screens, the more exact exchange it needs. In our tests against 125 nonmagnetic solids' measured gaps, HSE06 was mostly nearer where PBE0 gave under 5 eV, which averaged 0.5 too wide. PBE0 was nearer above. Beyond 6.5 eV both fell short. The DFT code gives the levels and the moments, and our own scripts find the band edges among them.", "caveats": ["Spin–orbit coupling, which is left out, may narrow this gap. In our tests on 257 tellurides, pooled over methods from PBE and r²SCAN to hybrids and G₀W₀, it took 0.2 eV off the gap in the median, and up to 0.6."]}, "notes": ["The DFT code calculated the crystal as relaxed in r²SCAN+rVV10, with no atom moved, in r²SCAN0, which has 25% exact exchange at every range, with the rest of exchange and correlation from r²SCAN."], "structure": {"cell": {"a": 12.387, "b": 12.387, "c": 18.161, "beta": 99.83}, "sites": [["Cs", "8f", 0.0354, 0.1874, 0.3966], ["Cs", "8f", 0.2158, 0.4368, 0.1125], ["In", "8f", 0.1028, 0.1871, 0.6647], ["In", "8f", 0.1463, 0.4368, 0.8334], ["Te", "4e", 0, 0.4209, 0.25], ["Te", "4e", 0, 0.9542, 0.25], ["Te", "8f", 0.0471, 0.3127, 0.9314], ["Te", "8f", 0.2042, 0.0606, 0.5679], ["Te", "8f", 0.2337, 0.188, 0.2513]], "relaxed_in": "r²SCAN+rVV10", "starting_structure": "a measured one from the Crystallography Open Database"}, "values": {"band_gap_by_r²SCAN0_in_eV": 3.22}, "notes_on_the_results": {"notes": ["Band gap (r²SCAN0): 3.22 eV, indirect, from the zone-boundary point k = (0.5, 0.5, 0) to Γ. The least direct gap is 3.24 eV, at Γ. Spin–orbit coupling, which is left out, may narrow this gap. In our tests on 257 tellurides, pooled over methods from PBE and r²SCAN to hybrids and G₀W₀, it took 0.2 eV off the gap in the median, and up to 0.6. r²SCAN+rVV10's own gap is 1.91 eV, and direct. Here k is in the reciprocal axes of the conventional cell."]}, "run_times": {"this_calculation": ["r²SCAN0 single point with band energies (32 atoms, 4 k-points, bands at 3 k-points): 61 s on 32 vCPUs (AMD EPYC)."]}}